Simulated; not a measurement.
{"formula": "Sr2Zn2Bi3", "space_group": "C2/m", "property": "electric field gradients and quadrupole couplings", "method": {"name": "r²SCAN+rVV10", "program": "dft", "known_error": "In our tests on 74 crystals, 83 quadrupole couplings of various elements lay typically 10% from the measured ones, and within 25% four times in five, though small ones can be far off."}, "notes": ["The gradients are for atoms at rest. Vzz is the tensor's principal value of largest size. A coupling is the size of eQVzz/h, for the isotope's tabulated quadrupole moment Q (Stone, IAEA, INDC(NDS)-0833, 2021, and for Bi arXiv:2503.19488). A site's number counts its element's sites in the structure's order. The gradients are calculated with harder PAW data than usual, which can change the gradients at elements other than Bi by about a tenth.", "Spin–orbit coupling is left out, which can move the gradients at and beside Bi. In our tests it moved some heavy elements' by next to nothing, and Bi's in Bi₂Se₃ by over half."], "caution": "Some of these results are doubtful; see the notes after them.", "structure": {"cell": {"a": 17.456, "b": 4.694, "c": 12.898, "beta": 126.65}, "sites": [["Sr", "4i", 0.0929, 0, 0.4351], ["Sr", "4i", 0.2414, 0, 0.8454], ["Zn", "4i", 0.0946, 0, 0.1585], ["Zn", "4i", 0.4614, 0, 0.1937], ["Bi", "4i", 0.1074, 0, 0.9538], ["Bi", "4i", 0.3406, 0, 0.6911], ["Bi", "4i", 0.4098, 0, 0.3639]], "relaxed_in": "r²SCAN+rVV10", "starting_structure": "a guess, made by putting other elements into another crystal's structure, and relaxing or resizing it with learned potentials"}, "values": {"sites": {"Sr1": {"Vzz_1e21_V_per_m2": 1.44, "asymmetry": 0.16, "isotope": "87Sr", "quadrupole_coupling_size_MHz": 10.6, "highest_NQR_line_MHz": 1.76}, "Sr2": {"Vzz_1e21_V_per_m2": 1.08, "asymmetry": 0.43, "isotope": "87Sr", "quadrupole_coupling_size_MHz": 8.0, "highest_NQR_line_MHz": 1.31}, "Zn1": {"Vzz_1e21_V_per_m2": 2.7, "asymmetry": 0.42, "isotope": "67Zn", "quadrupole_coupling_size_MHz": 7.97, "highest_NQR_line_MHz": 2.31}, "Zn2": {"Vzz_1e21_V_per_m2": -0.92, "asymmetry": 0.11, "isotope": "67Zn", "quadrupole_coupling_size_MHz": 2.72, "highest_NQR_line_MHz": 0.814}, "Bi1": {"Vzz_1e21_V_per_m2": -18.8, "asymmetry": 0.47, "Vzz_axis": "towards a neighbouring Zn", "isotope": "209Bi", "quadrupole_coupling_size_MHz": 192, "highest_NQR_line_MHz": 31.4}, "Bi2": {"Vzz_1e21_V_per_m2": -24.4, "asymmetry": 0.6, "Vzz_axis": "at 65° to its shortest bond (to Zn)", "isotope": "209Bi", "quadrupole_coupling_size_MHz": 249, "highest_NQR_line_MHz": 40.3}, "Bi3": {"Vzz_1e21_V_per_m2": 86.0, "asymmetry": 0.71, "Vzz_axis": "towards a neighbouring Bi", "isotope": "209Bi", "quadrupole_coupling_size_MHz": 878, "highest_NQR_line_MHz": 140}}}, "ground_state": {"method": "r²SCAN+rVV10", "program": "dft", "energy_above_hull_meV_per_atom": 32, "magnetic_order": "none"}, "notes_on_the_results": {"notes": ["By Löwdin's projections, Bi1's p orbital along the axis of Vzz holds 1.48 electrons, and the two across it 1.39 each on average; Bi2's p orbital along the axis of Vzz holds 1.42 electrons, and the two across it 1.36 each on average; Bi3's p orbital along the axis of Vzz holds 0.96 electrons, and the two across it 1.40 each on average. These counts move charge from anions to cations, so they compare only between sites with like neighbours, and to about 0.03 electron. In our tests such counts followed large changes of a gradient, but not always those of about 10%.", "At Sr1, Sr2, Zn1 and Zn2, a coarser mesh of k-points may change the gradient by up to a quarter, or by 0.04 × 10²¹ V/m² where it is small.", "The remaining notes are on the crystal's structure and ground state.", "The ground state's bands, in r²SCAN+rVV10, touch or overlap only slightly, and that functional can close a real gap."]}, "run_times": {"this_property": ["r²SCAN+rVV10 single point with electric field gradients, 2 runs (14 atoms, 800 eV cutoff): 76 s (240 k-points) and 1.9 min (450 k-points) on 16 vCPUs (AMD EPYC).", "r²SCAN+rVV10 single point (14 atoms, 240 k-points): 25 s on 16 vCPUs (AMD EPYC).", "Together these used 57 vCPU-minutes."]}}